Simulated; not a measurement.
{"formula": "Tl3Y3PaS8", "space_group": "R-3m", "property": "electric field gradients and quadrupole couplings", "method": {"name": "r²SCAN+rVV10", "program": "dft", "known_error": "In our tests on 74 crystals, none a known magnet or with a U, 83 quadrupole couplings lay typically 10% from the measured ones, but small ones can be far off, and in four salts with nearly degenerate d orbitals Fe's Mössbauer splittings were mostly 1.6 to 3 times too large."}, "notes": ["The gradients are for atoms at rest. Vzz is the tensor's principal value of largest size. A coupling is the size of eQVzz/h, for the isotope's tabulated quadrupole moment Q (Stone, IAEA, INDC(NDS)-0833, 2021). A site's number counts its element's sites in the structure's order.", "Spin–orbit coupling is left out, which can move the gradients at and beside Tl and Pa. In our tests it moved some heavy elements' by next to nothing, and Bi's in Bi₂Se₃ by over half.", "We haven't compared a gradient at Tl with measurement, so the known error doesn't cover it.", "The gradients are those of the magnetic state, whose order, uneven filling of the orbitals or slight distortion can give a site a gradient or an asymmetry that the structure's symmetry forbids. Where it makes a site's atoms differ, the largest is given. An NQR line leaves out the hyperfine field of that order, which would split it.", "The remaining notes are on the crystal's structure and ground state.", "Few compounds of Pa have been made, so a missing competing phase is likelier than usual.", "A partly filled 5f shell has several states in r²SCAN, and a calculation can end in one that is up to 0.1 eV per atom above the lowest, with another gap and another ranking of the magnetic orders.", "r²SCAN puts the filled 5f levels of protactinium too high and the empty ones too low, so the real gap may be much wider than r²SCAN's.", "The ground state's band edges weren't searched for again with spin–orbit coupling, so its gap with that may be too wide. The ground state's two gaps alone don't show whether spin–orbit coupling has inverted the bands.", "With spin–orbit coupling a gap in r²SCAN+rVV10 is usually too narrow, unless the bands are inverted, so it needn't be nearer the real one than the gap without.", "r²SCAN+rVV10 can choose the wrong magnetic order, or give one to a crystal that really has none."], "caution": "The crystal's structure or ground state is in some doubt; see the notes after the results.", "structure": {"cell": {"a": 8.011, "c": 22.397}, "sites": [["Tl", "9d", 0.5, 0, 0.5], ["Y", "9e", 0.5, 0, 0], ["Pa", "3a", 0, 0, 0], ["S", "6c", 0, 0, 0.2673], ["S", "18h", 0.1659, 0.8341, 0.0661]], "relaxed_in": "r²SCAN+rVV10", "starting_structure": "a calculated one from the Alexandria database"}, "values": {"sites": {"Tl": {"Vzz_1e21_V_per_m2": -7.12, "asymmetry": 0.18}, "Y": {"Vzz_1e21_V_per_m2": 2.3, "asymmetry": 0.01}, "Pa": {"Vzz_1e21_V_per_m2": null}, "S1": {"Vzz_1e21_V_per_m2": 1.1, "asymmetry": 0.0, "Vzz_axis": "along c", "isotope": "33S", "quadrupole_coupling_size_MHz": 1.85, "highest_NQR_line_MHz": 0.926}, "S2": {"Vzz_1e21_V_per_m2": -2.52, "asymmetry": 0.45, "Vzz_axis": "towards a neighbouring Pa", "isotope": "33S", "quadrupole_coupling_size_MHz": 4.23, "highest_NQR_line_MHz": 2.18}}}, "ground_state": {"method": "r²SCAN+rVV10", "program": "dft", "energy_above_hull_meV_per_atom": 30, "magnetic_order": "antiferromagnetic", "kind_of_order_is_decided_in_this_method": false}, "notes_on_the_results": {"notes": ["In 10²¹ V/m², Vzz comes out as +12.8 (asymmetry 0.00) at Pa. That isn't given as a value, since the f shell may be partly filled, and this calculation can't be relied on for which of its orbitals are filled.", "By Löwdin's projections, S1's p orbital along the axis of Vzz holds 1.57 electrons, and the two across it 1.61 each on average; S2's p orbital along the axis of Vzz holds 1.58 electrons, and the two across it 1.55 each on average. These counts move charge from anions to cations, so they compare only between sites with like neighbours, and to about 0.03 electron. In our tests an imbalance of under 0.2 electron followed the gradient poorly.", "The remaining notes are on the crystal's structure and ground state.", "The ground state's moments on protactinium are the spins alone, without the orbital moments that spin–orbit coupling brings. The real moments on protactinium, and their order, may be quite different, or they may vanish.", "The magnetic order is undecided, since the lowest states are too close to rank with confidence. The spins lie 8.0 Å or more apart and hardly couple, so they would be paramagnetic at all but the lowest temperatures.", "The gap depends on the order: in r²SCAN+rVV10 and on the same k-points, another state, with a net moment of 1.0 μB per formula unit, has a gap that is 0.06 eV narrower."]}, "run_times": {"this_property": ["r²SCAN+rVV10 single point with electric field gradients (30 atoms, 64 k-points, spin-polarised): 1.7 min on 16 vCPUs (Intel Xeon).", "r²SCAN+rVV10 single point (30 atoms, 64 k-points, spin-polarised): 1.9 min on 16 vCPUs (Intel Xeon).", "Together these used 57 vCPU-minutes."]}}